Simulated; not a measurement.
{"formula": "CaZnSi2N4", "space_group": "I-4", "property": "electronic permittivity and Born charges", "method": {"name": "HSE06 perturbation theory, with the ions held, on the structure from r²SCAN", "program": "dft", "known_error": "In our tests of HSE06 on 19 crystals without moments, the electronic permittivity was typically 2% from the measured one, and at worst 35% too low."}, "notes": ["The indices and the reflectance, at normal incidence, hold well below the gap and above the vibrations, and the polarisability is by Clausius and Mossotti's relation. A single permittivity is a mean over directions, and the single index and the reflectance follow from the mean electronic permittivity. The principal indices are listed lowest first, and the birefringence is their spread.", "Tensors have x along a and y in the plane of a and b, and a Born tensor is that of the atom at its site's listed position, with a row for each direction of the field. An element's sites are numbered in the structure's order.", "The structure's stability wasn't tested in HSE06.", "The remaining notes are on the crystal's structure and ground state.", "The gap in r²SCAN is typically 20 to 30% too narrow, by our tests."], "values": {"electronic_permittivity": 4.71, "refractive_index": 2.17, "principal_refractive_indices": [2.141, 2.186, 2.186], "birefringence": 0.045, "reflectance_below_the_gap": 0.136, "electronic_polarisability_Å3_per_formula_unit": 11.9, "electronic_permittivity_tensor": [[4.78, 0, 0], [0, 4.78, 0], [0, 0, 4.59]], "born_charges_e": [{"site": "Ca", "mean": 2.32, "tensor": [[2.27, -0.02, 0], [0.02, 2.27, 0], [0, 0, 2.42]]}, {"site": "Zn", "mean": 2.18, "tensor": [[2.39, 0, 0], [0, 2.39, 0], [0, 0, 1.76]]}, {"site": "Si1", "mean": 3.18, "tensor": [[3.0, 0, 0], [0, 3.0, 0], [0, 0, 3.56]]}, {"site": "Si2", "mean": 3.18, "tensor": [[3.52, 0, 0], [0, 3.52, 0], [0, 0, 2.5]]}, {"site": "N", "mean": -2.72, "tensor": [[-2.56, 0.1, -0.03], [0.1, -3.03, -0.57], [-0.11, -0.57, -2.56]]}]}, "structure": {"cell": {"a": 4.848, "c": 7.637}, "sites": [["Ca", "2a", 0, 0, 0], ["Zn", "2c", 0, 0.5, 0.25], ["Si", "2b", 0, 0, 0.5], ["Si", "2d", 0, 0.5, 0.75], ["N", "8g", 0.168, 0.2344, 0.6351]], "relaxed_in": "r²SCAN", "starting_structure": "a calculated one from the Open Quantum Materials Database"}, "ground_state": {"method": "r²SCAN", "program": "dft", "energy_above_hull_meV_per_atom": 89, "magnetic_order": "none"}, "run_times": {"this_property": ["HSE06 single point (8 atoms, 3×3×3 k-mesh): 5 s on 16 vCPUs (Intel Xeon).", "HSE06 DFPT permittivity and Born charges with their ground state (8 atoms, 3×3×3 k-mesh, further k-points of its own for the field's response): 25 s on 16 vCPUs (Intel Xeon).", "Together these used 8.0 vCPU-minutes."]}}